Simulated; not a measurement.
{"formula": "Rb2InNpO6", "space_group": "Fm-3m", "property": "Bader charges", "method": {"name": "r²SCAN, with Bader's analysis of the density", "program": "our DFT code", "known_error": "In our tests on over 100 crystals, our DFT code's and VASP's mean charges of an element differed by 0.01 e in the median, and by about 0.3 e at most, in perchlorates, where our DFT code's match a calculation with all the electrons."}, "notes": ["A Bader charge is not an oxidation state: in a salt it's usually smaller, and in an alloy it also counts how the atoms share the space.", "Our own script averages the atoms' charges, and gives any maximum of the density on a bond between two like atoms of a non-metal or metalloid to those atoms.", "The values leave out spin–orbit coupling.", "The remaining notes are on the crystal's structure and ground state.", "Where empty 5f levels set the gap, that in r²SCAN can be far narrower than a hybrid functional's, and we haven't tested it against measurement.", "With spin–orbit coupling a gap in r²SCAN is usually too narrow, so it needn't be nearer the real one than the gap without."], "values": {"mean_charges_e": {"Rb": 0.85, "In": 2.0, "Np": 2.91, "O": -1.1}, "mean_basin_volumes_Å3": {"Rb": 21.1, "In": 11.9, "Np": 13.0, "O": 13.8}}, "structure": {"cell": {"a": 8.436}, "sites": [["Rb", "8c", 0.25, 0.25, 0.25], ["In", "4a", 0, 0, 0], ["Np", "4b", 0.5, 0.5, 0.5], ["O", "24e", 0.2602, 0, 0]], "relaxed_in": "r²SCAN", "starting_structure": "a calculated one from the Alexandria database"}, "ground_state": {"method": "r²SCAN", "program": "our DFT code", "energy_above_hull_meV_per_atom": 62, "magnetic_order": "none"}, "run_times": {"this_property": ["Our DFT code, r²SCAN single point with Bader charges (10 atoms, 7×7×7 k-mesh): 11 s on 4 vCPUs (Intel Xeon)."]}}